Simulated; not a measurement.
{"formula": "NaBaSc(BO3)2", "space_group": "R-3", "property": "band gap", "method": {"name": "HSE06, without phonons or spin–orbit coupling, but for the values that name the coupling", "program": "dft", "known_error": "In our tests on crystals other than halides to which it gave 4 to 6 eV, HSE06 missed 14 measured band gaps by 0.4 eV on average, nearly always too narrow, and 28 edges of absorption by as much, either way."}, "structure": {"cell": {"a": 5.242, "c": 34.639}, "sites": [["Na", "6c", 0, 0, 0.1235], ["Ba", "6c", 0, 0, 0.3969], ["Sc", "3a", 0, 0, 0], ["Sc", "3b", 0, 0, 0.5], ["B", "6c", 0, 0, 0.204], ["B", "6c", 0, 0, 0.2972], ["O", "18f", 0.0311, 0.5152, 0.37], ["O", "18f", 0.0336, 0.4703, 0.8702]], "relaxed_in": "r²SCAN", "starting_structure": "a calculated one from the Materials Project"}, "values": {"band_gap_eV": 5.83, "gap_type": "direct", "valence_top_at": "Γ", "conduction_bottom_at": "Γ", "least_direct_gap_eV": 5.83, "band_gap_with_spin_orbit_eV": 5.83}, "ground_state": {"method": "r²SCAN", "program": "dft", "energy_above_hull_meV_per_atom": 0, "band_gap_eV": 4.63, "magnetic_order": "none"}, "notes_on_the_results": {"notes": ["Spin–orbit coupling doesn't change the gap in r²SCAN on this structure, and so is taken not to change HSE06's."]}, "run_times": {"this_property": ["HSE06 single point with band energies (22 atoms, 25 k-points, bands at 3 k-points): 18 s on 16 vCPUs (Intel Xeon).", "r²SCAN+SOC single point with band energies (22 atoms, 49 k-points, with a search for the band edges over many further k-points): 16 s on 16 vCPUs (AMD EPYC).", "Together these used 9.1 vCPU-minutes.", "Of these, the runs added for a study of the band edges with spin–orbit coupling (methods run: r²SCAN+SOC) used 4.3 vCPU-minutes.", "A calculation may also rest on runs that weren't added for it."]}}